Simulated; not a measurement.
{"formula": "Pd5Te6", "space_group": "C2/m", "property": "band gap", "method": {"name": "HSE06, without phonons or spin–orbit coupling", "program": "dft", "known_error": "In our tests HSE06 closed several narrow gaps, of up to 0.3 eV, and an optical one of 0.75 eV. A zero can also be false where the real crystal has a lower symmetry."}, "notes": ["The calculation keeps the crystal's symmetry, so it could miss a gap that needs orbitals or charges to order, or atoms to pair."], "values": {"band_gap_eV": 0.0, "band_gap_with_spin_orbit_eV": null}, "structure": {"cell": {"a": 6.921, "b": 11.769, "c": 6.808, "beta": 109.24}, "sites": [["Pd", "2a", 0, 0, 0], ["Pd", "4g", 0, 0.338, 0], ["Pd", "4h", 0, 0.1716, 0.5], ["Te", "4i", 0.2378, 0, 0.7619], ["Te", "8j", 0.2319, 0.1764, 0.2401]], "relaxed_in": "r²SCAN", "starting_structure": "a calculated one from the Alexandria database"}, "ground_state": {"method": "r²SCAN", "program": "dft", "energy_above_hull_meV_per_atom": 76, "band_gap_eV": 0.0, "band_gap_with_spin_orbit_eV": 0.0, "magnetic_order": "none"}, "notes_on_the_results": {"notes": ["HSE06 with spin–orbit coupling wasn't run, since so plain a metal would have no gap with it either."]}, "run_times": {"this_property": ["HSE06 single point with band energies (11 atoms, 4×4×4 k-mesh, bands at 11 k-points): 4.8 min on 16 vCPUs (AMD EPYC).", "HSE06 single point (11 atoms, 4×4×4 k-mesh): 74 s on 16 vCPUs (AMD EPYC).", "Together these used 96 vCPU-minutes."]}}